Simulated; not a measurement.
{"step": "H2O2* → OOH* + H*", "covered_by": "(EtCp)*, 3 in the cell, or 1.9 a nm²", "abbreviations": {"EtCp": "ethylcyclopentadienyl, C7H9"}, "face": "Ir(111)", "about": "Part of a network of reactions for the thermal atomic layer deposition of Ir on itself. The slab was cut from the crystal at rev-vdW-DF2's lattice (a = 3.859 Å), and is 11.1 Å thick, with its lowest 67% of atoms held. In rev-vdW-DF2's tests of this slab with Cl, CO and an adatom, a finer k-mesh than the energies' moved an energy of adsorption by up to 0.02 eV (1.0%), a wider cell (where the site was the same) by 0.05 eV (2.3%), and more held layers by 0.06 eV (2.9%), where the percentages are of those energies' mean size.", "method": "Plane-wave PAW DFT in our DFT code. rev-vdW-DF2 made the structures and vibrations, from starts that learned potentials proposed, and r²SCAN+rVV10, optB88-vdW and RPBE are single points on those structures. optB88-vdW is close kin to rev-vdW-DF2, so their agreement shows little. RPBE has no dispersion, so it binds large fragments too weakly, to the slab and to each other. A star marks what is adsorbed. Energies are electronic, with no zero-point energy unless they say so. PET-MAD ran with D3 dispersion. The slab is Ir150, with its lowest 100 atoms held, in a cell of 1.61 nm² by 30 Å, with a dipole correction. Its k-mesh is 2×2 shifted for structures and 3×3 shifted for energies, which are extrapolated from a Gaussian smearing of 0.2 eV. Each energy had a search for lower electronic states. rev-vdW-DF2's also tested for a magnet, and the other methods have spin only where it found one. In a bond or a structure the slab's atoms are marked (s) and the layer's (l), and z is from the slab's highest atom under the layer alone. Atoms count as bonded within 1.22 times the sum of their covalent radii plus 0.1 Å, and hollows of different stacking aren't told apart. Wavenumbers are with the slab held still, so by the reduced mass the stretch of a bond to one of its atoms is too low, by up to about half where that atom is much the lighter. The layer is held still too, so the stretch of a heavy atom's bond to one of its light atoms can be several times too low. The layer's copies are spectators, and whatever the equation names is added to them. Every structure has that same count, which stay whole on the slab but are arranged anew, and its energy is taken against the layer alone, as its own search arranged it, which needn't be the lowest way. What is added can squeeze the spectators into the rest of a small cell, which can cost more than on a wide face at this coverage. Only a metal atom that is added, bare or in a complex, may bond to spectators, and not if one of its ligands is their like. Any other bond to one counts as another species, and so as another step. Whether such a layer would form, or last at a process's temperature, isn't tested here. Each reactant and product is at its lowest found, in a cell of its own with the whole layer.", "the_layer_alone_in_rev-vdW-DF2": {"copies_by_their_bonds": {"C to 1 Ir (×5)": 3}}, "search": "The learned potential PET-MAD began 18 scans and 40 guesses with the bonds half made, tried tops in 64 further arrangements of the spectators, and refined the lowest. DFT tried 3 of its lowest paths, and a lower one may exist. Moves between sites, of the spectators too, are taken to be faster than the step.", "known_errors": ["Against 15 barriers of small molecules on Ru, Rh, Ir and NiAl, derived from measurements (three are those of functionals that match molecular beams, one of them RPBE), the mean absolute error was 0.41 eV (46% of the mean size) in rev-vdW-DF2, 0.50 (55%) in r²SCAN+rVV10, 0.35 (39%) in optB88-vdW and 0.16 (18%) in RPBE. On average rev-vdW-DF2 put the 7 from the gas 0.56 eV (77%) too low, the 5 splittings on the surface 0.29 eV (31%) too low and the 3 recombinations 0.28 eV (22%) too high. In rev-vdW-DF2, 29 differences between them of over 0.2 eV (0.87 on average) were 58% off, and 86% had the right sign. So rev-vdW-DF2 missed our pass mark (0.2 eV and 25%, with differences under 50% off and 85% right in sign). RPBE met it. Trends between faces are barely tested. No measured case had a halogen, a precursor or a large ligand, or was on Mo or a silicide.", "That check is of clean faces. Among spectators only two values were checked, water's binding among O on Ru and CO's barrier to burning among O on Rh (with 0.44 of a layer, against the measured 0.5), and the mean absolute error was 0.18 eV (20% of the mean size) in rev-vdW-DF2, 0.33 (37%) in r²SCAN+rVV10, 0.18 (21%) in optB88-vdW and 0.27 (30%) in RPBE. These are too few for a pass.", "A lower arrangement may exist. A fragment that is no step's reactant has seldom had such a start.", "Of 161 random states and tops on covered faces, a search twice as long from another seed found one lower by over 0.1 eV for 29 (18%), by 1.12 eV at most, and only a higher one for 25. It found one for 1 of the 2 that had none.", "In 14 random cases with no spin in the narrower cells, VASP's r²SCAN+rVV10 gave the saddles' heights over their two ends within 0.008 eV of this program's on average (1.0% of their mean size), and 0.04 eV at worst."], "outcome": "The top is a saddle that was converged on DFT's forces, with a negative curvature along its mode. DFT relaxations from its two sides gave the structures before and after it. Those could stop at 0.05 eV/Å, so either may be a shelf and no true minimum.", "top_above_the_reactants_eV": {"covered": {"rev-vdW-DF2": 0.37, "r²SCAN+rVV10": 0.4, "optB88-vdW": 0.39, "RPBE": 0.47, "range": "0.10 eV, 25% of their mean size (0.03 eV without RPBE)"}, "clean": {"rev-vdW-DF2": 0.55, "r²SCAN+rVV10": 0.63, "optB88-vdW": 0.58, "RPBE": 0.63}}, "top_above_the_free_molecule_eV": {"covered": {"rev-vdW-DF2": -0.35, "r²SCAN+rVV10": -0.48, "optB88-vdW": -0.37, "RPBE": 0.65, "range": "1.13 eV, 244% of their mean size (0.13 eV without RPBE)", "signs": "differ, but only by RPBE's"}, "clean": {"rev-vdW-DF2": -0.11, "r²SCAN+rVV10": -0.22, "optB88-vdW": -0.09, "RPBE": 0.55}}, "top_above_the_products_eV": {"covered": {"rev-vdW-DF2": 0.44, "r²SCAN+rVV10": 0.46, "optB88-vdW": 0.49, "RPBE": 1.01, "range": "0.57 eV, 95% of their mean size (0.05 eV without RPBE)"}}, "reaction_energy_eV": {"covered": {"rev-vdW-DF2": -0.07, "r²SCAN+rVV10": -0.06, "optB88-vdW": -0.09, "RPBE": -0.53, "range": "0.47 eV, 251% of their mean size (0.03 eV without RPBE)", "signs": "agree"}}, "rise_of_the_top_from_the_clean_face_eV": {"rev-vdW-DF2": -0.24, "r²SCAN+rVV10": -0.27, "optB88-vdW": -0.28, "RPBE": 0.1, "range": "0.38 eV, 171% of their mean size (0.04 eV without RPBE)", "signs": "differ, but only by RPBE's"}, "rates": {"about": "By transition-state theory, at kT/h over the highest in free energy of the top and the two sides, with no tunnelling, diffusion or count of equivalent paths. Where two fragments meet, a constant is per site, and is to be multiplied by both coverages. The adsorbate's atoms vibrate harmonically on a rigid slab, with imaginary modes and those under 50 cm⁻¹ raised to that, which understates the entropy of what is loosely bound. They leave out the layer's own vibrations and the entropy of its arrangements.", "°C": [200, 300, 400], "forward": {"rev-vdW-DF2_zero_point_change_to_the_top_eV": -0.17, "rev-vdW-DF2_prefactor_over_the_top_at_300_°C_per_s": "1.9e+12", "log10_rate_constant_per_s": {"rev-vdW-DF2": [10.2, 10.6, 10.9], "r²SCAN+rVV10": [9.8, 10.3, 10.6], "optB88-vdW": [9.9, 10.3, 10.7], "RPBE": [9.0, 9.6, 10.1], "range": [1.2, 1.0, 0.8], "range_without_RPBE": [0.4, 0.3, 0.3]}}, "backward": {"rev-vdW-DF2_zero_point_change_to_the_top_eV": -0.06, "rev-vdW-DF2_prefactor_over_the_top_at_300_°C_per_s": "3.8e+12", "log10_rate_constant_per_s": {"rev-vdW-DF2": [8.6, 9.3, 9.8], "r²SCAN+rVV10": [8.3, 9.1, 9.6], "optB88-vdW": [8.0, 8.8, 9.4], "RPBE": [2.5, 4.2, 5.5], "range": [6.1, 5.1, 4.3], "range_without_RPBE": [0.6, 0.5, 0.4]}}, "from_the_gas": {"about": "Of an ideal gas that is trapped at every collision, and then either leaves or takes this step, on 15 sites a nm². It assumes a free way to where the path begins, which may be a ready hole in the layer, so the real chance may be orders of magnitude lower.", "collisions_per_site_and_s_at_10_Pa": [14000.0, 13000.0, 12000.0], "log10_chance_per_collision_if_the_way_in_is_free": {"rev-vdW-DF2": [0.0, -0.1, -0.2], "r²SCAN+rVV10": [0.0, 0.0, 0.0], "optB88-vdW": [0.0, 0.0, -0.1], "RPBE": [-9.0, -8.0, -7.2], "range": [9.0, 8.0, 7.2], "range_without_RPBE": [0.0, 0.1, 0.2]}}}, "in_rev-vdW-DF2": {"apart": {"H2O2*": "no bond to the slab", "H*": "H to 1 Ir", "OOH*": "O to 1 Ir"}, "along_the_path": {"before": {"eV_against_the_top_on_the_structures_mesh": -0.37, "parting_O3–H4_Å": 0.99, "bonded": "no bond to the slab"}, "top": {"eV_against_the_top_on_the_structures_mesh": 0.0, "parting_O3–H4_Å": 1.36, "bonded": "O to 1 Ir; H to 1 Ir"}, "after": {"eV_against_the_top_on_the_structures_mesh": -0.56, "parting_O3–H4_Å": 2.75, "bonded": "O to 1 Ir; H to 1 Ir"}}, "at_the_top": {"bonds_to_the_slab_Å": {"O3–Ir(s)": [2.14], "H4–Ir(s)": [1.81]}, "own_bonds_Å": {"O1–H2": 1.0, "O1–O3": 1.48}, "bader_charge_e": -0.3, "bader_charges_e": {"O1": -0.58, "H2": 0.51, "O3": -0.46, "H4": 0.24}, "work_function_eV": {"the_layer_alone": 3.85, "with_it": 4.06}, "wavenumbers_cm-1": "1068i 101 118 224 258 307 374 708 815 1093 1333 3128", "to_the_nearest_spectators_Å": ["H4–H(l) 2.42", "O3–H(l) 2.68", "O3–H(l) 2.80"], "structure_Å": "O1 0.00 0.00 2.63; H2 0.13 -0.64 1.87; O3 -0.33 1.23 1.88; H4 -1.57 1.17 1.32; Ir(s) 0.17 1.17 -0.20; Ir(s) -2.56 1.18 -0.19; H(l) -2.89 -0.52 2.43; H(l) 2.06 2.38 2.29; H(l) -1.17 3.87 2.26"}}, "notes": ["H2O2* is bound differently on the clean face (O to 1 Ir), so the two faces' values are of unlike states.", "Some of the clean face's values are from a cell of another width.", "In RPBE the reactant lies above the free molecule at this structure, so barriers and rates from that state mean little there."], "doubts": ["The barrier to getting through the layer from the gas has no estimate here, and may be what limits this step.", "Some of these results are doubtful; see the notes after them."], "notes_on_the_results": {"doubts": ["In rev-vdW-DF2 3 of 4 starts of OOH* didn't stay as they were. The lowest of those became OH* + O*, 1.56 eV below the given state, which may be short-lived."]}, "run_times": ["a search for a fragment's layers with the learned potential PET-MAD (262 atoms): 4,219 s on 16 vCPUs (AMD EPYC).", "anneals by molecular dynamics, and relaxations with a learned potential, and not DFT (198 atoms): 129 s on one shared H100.", "relaxations with a learned potential, and not DFT (198 atoms): 2 s on one shared H100.", "rev-vdW-DF2 relaxation of a slab in our DFT code, 4 runs (198 atoms): 288 to 540 s each on 16 vCPUs (AMD EPYC).", "a run of our DFT code that needed more memory, 2 runs (198 atoms): 354 to 375 s each on 16 vCPUs (AMD EPYC).", "rev-vdW-DF2 single point on a slab in our DFT code, with a search for lower electronic states, 3 runs (198 to 202 atoms): 757 to 1,423 s each on 32 vCPUs (AMD EPYC, Intel Xeon).", "a search for a fragment's poses with the learned potential PET-MAD (154 atoms): 381 s on 16 vCPUs (AMD EPYC).", "a search for a step's saddles with the learned potential PET-MAD, 2 runs (154 to 202 atoms): 2,417 to 3,371 s each on 16 vCPUs (Intel Xeon).", "a search for a fragment's poses among spectators with the learned potential PET-MAD (202 atoms): 1,391 s on 16 vCPUs (Intel Xeon).", "rev-vdW-DF2 search for a saddle and its ends in our DFT code, with the learned potential PET-MAD choosing the steps (202 atoms): 3,400 s on 16 vCPUs (Intel Xeon).", "r²SCAN+rVV10 single point on a slab in our DFT code, with a search for lower electronic states (198 atoms): 1,107 s on 16 vCPUs (AMD EPYC).", "optB88-vdW single point on a slab in our DFT code, with a search for lower electronic states (198 atoms): 340 s on 16 vCPUs (AMD EPYC).", "RPBE single point on a slab in our DFT code, with a search for lower electronic states (198 atoms): 311 s on 16 vCPUs (AMD EPYC).", "rev-vdW-DF2 single point on a slab in our DFT code, with a search for lower electronic states (198 atoms): 130 s on 16 vCPUs (AMD EPYC).", "r²SCAN+rVV10 single point on a slab in our DFT code, with a search for lower electronic states (202 atoms): 383 s on 32 vCPUs (AMD EPYC).", "optB88-vdW single point on a slab in our DFT code, with a search for lower electronic states (202 atoms): 141 s on 32 vCPUs (AMD EPYC).", "RPBE single point on a slab in our DFT code, with a search for lower electronic states (202 atoms): 214 s on 32 vCPUs (Intel Xeon).", "rev-vdW-DF2 force constants of an adsorbate by finite differences in our DFT code (202 atoms): 1,221 s on 16 vCPUs (AMD EPYC)."]}